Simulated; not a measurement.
{"formula": "Y7FeI12", "space_group": "R-3", "property": "orbital make-up of the electronic states", "method": {"name": "r²SCAN+rVV10, with Löwdin's projections of the states", "program": "our DFT code", "known_error": "In our tests on 61 crystals, our DFT code and VASP agreed within 0.05 eV on a centre and 1 point on a share nine times in ten, but another choice of orbitals often changes a share by 10 to 60% of itself, and typically moves a centre by 0.1 eV, or by 0.3 for an early metal's d and 0.7 for a metal's p."}, "notes": ["Our DFT code projects the states on free atoms' orbitals, made orthogonal by Löwdin's method, and our own script averages over energy, so counts and shares are approximate.", "A shell's centre is the mean energy of the middle 80% of its filled states, over all its element's atoms, and its marks are the means around their 10% and 90% points. Its count includes its share of the bonds, so a formally empty shell has one too.", "Energies are from the valence-band top, and states are counted down to −12 eV, or −17 for Y 4d and I 5p. A shell may have gaps between its marks, so its centre is a mean and needn't be a level. Weight in a distant band can pull a mark far out, and the centre too.", "The shares of the highest filled and the lowest empty state are means over any states that are degenerate with them. Those within 0.3 eV can differ, since a flatter band nearby can outweigh that state.", "The rest of the states lies in shells that aren't named, such as most elements' outer s, or in no orbital, as between the atoms. Most metals' empty p shells aren't projected on, so their neighbours' counts and shares take in part of that weight.", "The d shell of Y is wide enough to take in part of the neighbours' states, so its weight in the filled states can be too high.", "These states are calculated without spin–orbit coupling, which would split I 5p.", "The remaining notes are on the crystal's structure and ground state.", "Without a U, the gap in r²SCAN+rVV10 of a compound with moments on an open d shell can be several times too narrow.", "r²SCAN+rVV10 can choose the wrong magnetic order, or give one to a crystal that really has none."], "caution": "The crystal's structure or ground state is in some doubt; see the notes after the results.", "values": {"filled_shells": {"Y 4d": {"electrons_per_atom": 2.0, "centre_eV": null, "lower_mark_eV": null, "upper_mark_eV": -0.3}, "Fe 3d": {"electrons_per_atom": 6.9, "centre_eV": -1.39, "lower_mark_eV": -1.8, "upper_mark_eV": -0.9}, "I 5p": {"electrons_per_atom": 5.3, "centre_eV": -4.38, "lower_mark_eV": -5.5, "upper_mark_eV": -3.2}}, "shares_within_0.3_eV_of_the_valence_band_top_percent": {"Y 4d": 72, "I 5p": 7, "the rest": 20}, "shares_within_0.3_eV_of_the_conduction_band_bottom_percent": {"Y 4d": 77, "I 5p": 10, "Fe 3d": 2, "the rest": 11}, "shares_of_the_highest_filled_state_percent": {"Y 4d": 71, "I 5p": 9, "the rest": 20}, "shares_of_the_lowest_empty_state_percent": {"Y 4d": 80, "I 5p": 13, "the rest": 7}, "other_spins_edge_below_the_valence_band_top_eV": 0.19, "other_spins_edge_above_the_conduction_band_bottom_eV": 0.05, "top_and_bottom_have_opposite_spins": true}, "structure": {"cell": {"a": 15.367, "c": 10.674}, "sites": [["Y", "3a", 0, 0, 0], ["Y", "18f", 0.0435, 0.1569, 0.363], ["Fe", "3b", 0, 0, 0.5], ["I", "18f", 0.0165, 0.5871, 0.161], ["I", "18f", 0.0509, 0.1814, 0.8384]], "relaxed_in": "r²SCAN+rVV10", "starting_structure": "a calculated one from the Materials Project"}, "ground_state": {"method": "r²SCAN+rVV10", "program": "our DFT code", "energy_above_hull_meV_per_atom": 0, "magnetic_order": "ferrimagnetic", "kind_of_order_is_decided_in_this_method": false}, "notes_on_the_results": {"notes": ["Part of Y 4d lies far down, among the s bands, which pull its lower mark down to −8.7 eV, and can pull its centre too, which comes out at −2.89 eV, so neither is given as a value.", "The remaining notes are on the crystal's structure and ground state.", "The magnetic order is undecided, since the lowest states are too close to rank with confidence.", "The gap depends on the order: in r²SCAN+rVV10 and on the same k-points, another state, with opposed spins and no net moment, has a gap that is 0.08 eV wider.", "A distortion to a lower symmetry strains the crystal by up to 0.4% and shifts atoms by up to 0.08 Å, which is averaged out in the structure that is given.", "The ground state's band edges weren't searched for again with spin–orbit coupling, so its gap with that may be too wide."]}, "run_times": {"this_property": ["Our DFT code, r²SCAN+rVV10 single point with density of states (40 atoms, 36 k-points, 168-point k-mesh for the density of states, spin-polarised): 32 min on 16 vCPUs (AMD EPYC)."]}}